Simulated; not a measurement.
{"formula": "Ti3S", "space_group": "I-4", "property": "electric field gradients and quadrupole couplings", "method": {"name": "r²SCAN", "program": "dft", "known_error": "In our tests on 74 crystals, 83 quadrupole couplings of various elements lay typically 10% from the measured ones, and within 25% four times in five, though small ones can be far off."}, "notes": ["The gradients are for atoms at rest. Vzz is the tensor's principal value of largest size. A coupling is the size of eQVzz/h, for the isotope's tabulated quadrupole moment Q (Stone, IAEA, INDC(NDS)-0833, 2021). A site's number counts its element's sites in the structure's order."], "caution": "Some of these results are doubtful; see the notes after them.", "structure": {"cell": {"a": 9.913, "c": 4.867}, "sites": [["Ti", "8g", 0.0225, 0.1382, 0.2297], ["Ti", "8g", 0.0841, 0.605, 0.0222], ["Ti", "8g", 0.1805, 0.7173, 0.5049], ["S", "8g", 0.0389, 0.2088, 0.7252]], "relaxed_in": "r²SCAN", "starting_structure": "a guess, made by putting other elements into a known structure and scaling its cell"}, "values": {"sites": {"Ti1": {"Vzz_1e21_V_per_m2": -5.1, "asymmetry": 0.59, "Vzz_axis": "at 57° to its shortest bond (to S)", "isotope": "49Ti", "quadrupole_coupling_size_MHz": 30.5, "highest_NQR_line_MHz": 6.29}, "Ti2": {"Vzz_1e21_V_per_m2": -2.39, "asymmetry": 0.72, "Vzz_axis": "at 27° to its shortest bond (to S)", "isotope": "49Ti", "quadrupole_coupling_size_MHz": 14.3, "highest_NQR_line_MHz": 2.89}, "Ti3": {"Vzz_1e21_V_per_m2": -3.81, "asymmetry": 0.24, "Vzz_axis": "at 78° to its shortest bond (to S)", "isotope": "49Ti", "quadrupole_coupling_size_MHz": 22.8, "highest_NQR_line_MHz": 4.85}, "S": {"Vzz_1e21_V_per_m2": 1.68, "asymmetry": 0.5, "isotope": "33S", "quadrupole_coupling_size_MHz": 2.81, "highest_NQR_line_MHz": 1.46}}}, "ground_state": {"method": "r²SCAN", "program": "dft", "energy_above_hull_meV_per_atom": 24, "magnetic_order": "none"}, "notes_on_the_results": {"notes": ["At S, a coarser mesh of k-points may change the gradient by up to a quarter, or by 0.04 × 10²¹ V/m² where it is small.", "The remaining notes are on the crystal's structure and ground state.", "The crystal lies 24 meV per atom above another structure of this formula, one from Alexandria in space group Cmcm."]}, "run_times": {"this_property": ["r²SCAN single point with electric field gradients, 2 runs (16 atoms): 13 s (375 k-points) and 40 s (1,029 k-points) on 16 vCPUs (AMD EPYC)."]}}